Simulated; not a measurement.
{"property": "hyperfine couplings of a paramagnetic defect, as ESR and ENDOR would see them", "host": "α-quartz SiO₂", "formula": "SiO2", "defect": "Sn on a site of Si next to Sn on a site of Si", "symbol": "Sn_Si–Sn_Si", "charge": -1, "spin_S": "1/2", "method": "Every coupling is calculated by DFT, and not measured, in the plane-wave PAW program VASP 6.6.1 (a patched build), with the tensors as in Szász, Hornos, Marsman and Gali (Phys. Rev. B 88, 075202). Each is under its method's name: the screened hybrid HSE06; DD-PBE0, an unscreened hybrid with a share of 1/ε∞ = 0.417 of exact exchange (with ε∞ from r²SCAN in our DFT code); the meta-GGA r²SCAN; or the GGA PBEsol. With less exact exchange a trapped carrier tends to spread further. The cell has 144 sites, on r²SCAN's lattice from our DFT code, with the Γ point alone, a cutoff of 400 eV and the PAW files O, Si_GW and Sn_d_GW. The starting structure and the spin came from an earlier search over sites, shapes and spins, in r²SCAN and HSE06 in our DFT code. HSE06 relaxed it at that spin, aiming at forces under 0.05 eV/Å. Each method was then made self-consistent at that one structure and spin, from HSE06's orbitals. The contact term includes VASP's perturbative term for the core's polarisation at O, which VASP finds with a GGA's potential in every method. It leaves out the frozen core's polarisation at Si and Sn. The calculation is scalar-relativistic, with no spin–orbit coupling, and so has no g shift and no orbital term. It has no vibrations either. Nuclear spins, moments and abundances are from EasySpin's table, after Stone (IAEA INDC(NDS)-0658 and 0650).", "lab_check": "For nuclei other than transition-metal guests' own, the method passed its check against 73 measured couplings of 45 centres: HSE06's median error in a coupling's size was 7%, with 65 within 30%. DD-PBE0's was 7%, r²SCAN's 10% and PBEsol's 19%. HSE06's median error in 16 measured quadrupole couplings' sizes was 8%, and 58 of 71 centres had the point group of their source's model. Signs weren't checked, and many of the measured values were read from abstracts or from others' tables. Another 8 measured centres have no finished calculation.", "known_error": "In tests in HSE06 on a few centres, the largest coupling of the atom with the most spin changed by up to 7% in a cell twice as large (5 centres, in SiC, AlN, Si₃N₄ and HfO₂), by up to 3% with a higher cutoff and finer grids (9 centres), and by under 1% when relaxed further (10). In the first two of those tests, weaker couplings changed by up to 11% and 6%. All of those were at the Γ point. For five more centres in smaller cells of InGaZnO₄, In₂O₃ and ZnO, three of them at a mean-value point, the higher cutoff and finer grids changed none by over 4%. In narrower gaps the spin reaches further, and the errors are larger: for Se⁺ in Si, in PBEsol, 512 sites on a mesh changed the nearest Si's coupling by about 20%, and a weaker one by over a factor of two. Each PAW file was tested on a few small radicals or free ions, against all-electron X2C in PySCF in the same functional, with the coupling's operator by our own code. Each isotope below has VASP's error in a for the worst test with s-like spin, and for the worst with pure p or d spin, whose a comes from polarisation alone, where there was such a test. Those errors are percentages of the all-electron HSE06 value, and a positive one lies on the side away from zero. With p or d spin, much of r²SCAN's and PBEsol's difference from HSE06 in a is this error in the core's treatment, so b and the atoms' spins compare the functionals more fairly. The field gradients weren't tested in that way. Quadrupole couplings of B, Zn, Ga, Ge and In may be somewhat off. Searching 61 defects again, with three times the random moves, found a lower state at 7 of their 183 stable charges (4%).", "definitions": "Couplings are for H = S·A·I, with the state's whole spin S, and include the sign of the isotope's magnetic moment. The isotropic part a is the contact term. The axial part b is half of the dipolar principal value of largest size, so an axial tensor has a + 2b along its axis and a − b across it. At g = 2, 28.0 MHz splits a line by 1 mT. Vzz is the electric field gradient's principal value of largest size, and η is |Vxx − Vyy|/|Vzz|. In the methods other than HSE06, b and Vzz are from the principal values whose axes lie nearest to HSE06's. An atom's spin is the net spin, in electrons, of all the space that is nearer to it than to any other atom, so a vacancy's is shared among its neighbours. The parts by angular momentum are those within its PAW sphere, which misses much of a diffuse orbital and can take in some of a neighbour's. Places are in Å from the defect's middle. They and the axes are in the Cartesian frame of the primitive cell below. A small v is a vacancy.", "notes": ["The search met a lower state, at this charge or another, in which the host had rearranged further or another defect had formed. That state wasn't taken as a start."], "structure_in_HSE06": {"in_words": "One Sn lies on a 4-fold site of Si, with 4 O at 1.94 to 2.03 Å. One Sn lies on a 4-fold site of Si, with 4 O at 1.93 to 1.97 Å. Those two atoms are 2.87 Å apart.", "atoms_as_element_x_y_z_spin": ["Sn -0.34 1.12 0.83 0.24", "Sn 0.34 -1.12 -0.83 0.14", "O -0.50 -2.76 -1.40 0.00", "O -1.05 2.84 0.28 0.01", "O 1.66 -1.82 0.43 0.06", "O 1.49 -0.65 -2.33 0.03", "O -1.37 0.65 2.42 0.01", "O -1.28 -0.04 -0.54 0.35", "O 1.31 1.71 1.73 0.10"]}, "spin_on_all_atoms_by_element": {"HSE06": {"O": 0.61, "Si": 0.01, "Sn": 0.38}, "DD-PBE0": {"O": 0.61, "Si": 0.01, "Sn": 0.38}, "r²SCAN": {"O": 0.61, "Si": 0.01, "Sn": 0.37}, "PBEsol": {"O": 0.63, "Si": 0.02, "Sn": 0.35}}, "isotopes": {"¹¹⁹Sn": {"I": "1/2", "γ/2π_MHz/T": -15.966, "natural_abundance_percent": 8.59, "tests_on_radicals": {"with s-like spin": {"all_electron_a_in_HSE06_MHz": -4108, "VASP's_error_percent": {"HSE06": -2, "r²SCAN": -3, "PBEsol": 4}}, "with pure p spin": {"all_electron_a_in_HSE06_MHz": -1134, "VASP's_error_percent": {"HSE06": -9, "r²SCAN": -22, "PBEsol": 8}}, "VASP's_error_in_b_in_HSE06_percent": 0}}, "¹⁷O": {"I": "5/2", "γ/2π_MHz/T": -5.774, "Q_barn": -0.0256, "natural_abundance_percent": 0.038, "tests_on_radicals": {"with s-like spin": {"all_electron_a_in_HSE06_MHz": -275, "VASP's_error_percent": {"HSE06": 3, "r²SCAN": 15, "PBEsol": 6}}, "with pure p spin": {"all_electron_a_in_HSE06_MHz": -58.8, "VASP's_error_percent": {"HSE06": 5, "r²SCAN": 69, "PBEsol": 19}}, "VASP's_error_in_b_in_HSE06_percent": 2}}, "²⁹Si": {"I": "1/2", "γ/2π_MHz/T": -8.465, "natural_abundance_percent": 4.6832, "tests_on_radicals": {"with s-like spin": {"all_electron_a_in_HSE06_MHz": -416, "VASP's_error_percent": {"HSE06": 1, "r²SCAN": -5, "PBEsol": 2}}, "with pure p spin": {"all_electron_a_in_HSE06_MHz": -145, "VASP's_error_percent": {"HSE06": 3, "r²SCAN": -15, "PBEsol": 8}}, "VASP's_error_in_b_in_HSE06_percent": -1}}}, "about_the_shells": "No symmetry was imposed on the runs. The approximate point group has those of the crystal's operations that keep the nearby atoms within 0.07 Å (0.2 Å in a flexible network, if its bonds match), and the main spins and their couplings within 15%, in HSE06 or on a mesh if one was run. Spins and tensors are averaged over it, since the supercell and its k-point often have less symmetry than the defect. Where they split like nuclei by more than that, the group found is too low. A shell is the nuclei of one element that lie about as far from the defect's middle and whose principal values match within about 5% of the largest, by symmetry or by chance. Its values are their mean, and its place, neighbours and axis are those of one of them. Only the defect's own atoms, those with the most spin and the most strongly coupled are given, and none that lies nearly as close to the defect's image in the next cell. The values are for one frozen structure, whose spin can be gathered on fewer atoms than ESR finds. A real centre that hops or tunnels between like distortions shows their average, and one on another of the host's sites may differ.", "approximate_point_group": "C1", "shells": [{"nucleus": "¹¹⁹Sn", "count": 1, "role": "the defect's own", "place_Å": "-0.34 1.12 0.83", "from_the_nearest_atom_with_the_most_spin_Å": 2.03, "neighbours": "4 O at 1.94 to 2.03 Å", "spin_on_each_atom": {"HSE06": 0.237, "DD-PBE0": 0.243, "r²SCAN": 0.232, "PBEsol": 0.217}, "spin_in_its_sphere_in_HSE06": {"s": 0.101, "p": 0.041, "d": 0.026, "f": 0.015}, "isotropic_a_MHz": {"HSE06": -4786, "DD-PBE0": -4675, "r²SCAN": -5051, "PBEsol": -4876}, "axial_b_MHz": {"HSE06": -113, "DD-PBE0": -126, "r²SCAN": -108, "PBEsol": -89.8}, "principal_values_in_HSE06_MHz": [-5013, -4698, -4648], "axis_of_b_in_HSE06": "0.74 -0.58 -0.35"}, {"nucleus": "¹¹⁹Sn", "count": 1, "role": "the defect's own", "place_Å": "0.34 -1.12 -0.83", "from_the_nearest_atom_with_the_most_spin_Å": 1.97, "neighbours": "4 O at 1.93 to 1.97 Å", "spin_on_each_atom": {"HSE06": 0.142, "DD-PBE0": 0.14, "r²SCAN": 0.141, "PBEsol": 0.138}, "spin_in_its_sphere_in_HSE06": {"s": 0.048, "p": 0.014, "d": 0.02, "f": 0.018}, "isotropic_a_MHz": {"HSE06": -2219, "DD-PBE0": -1912, "r²SCAN": -2401, "PBEsol": -2688}, "axial_b_MHz": {"HSE06": -64.1, "DD-PBE0": -70.8, "r²SCAN": -61.3, "PBEsol": -51.1}, "principal_values_in_HSE06_MHz": [-2347, -2169, -2141], "axis_of_b_in_HSE06": "0.38 0.70 0.61"}, {"nucleus": "¹⁷O", "count": 1, "role": "the one with the most spin in HSE06", "place_Å": "-1.28 -0.04 -0.54", "neighbours": "2 Sn at 1.97 to 2.03 Å", "spin_on_each_atom": {"HSE06": 0.35, "DD-PBE0": 0.361, "r²SCAN": 0.344, "PBEsol": 0.333}, "spin_in_its_sphere_in_HSE06": {"s": 0.014, "p": 0.303}, "isotropic_a_MHz": {"HSE06": -106, "DD-PBE0": -116, "r²SCAN": -120, "PBEsol": -94.9}, "core's_part_of_a_in_HSE06_MHz": 51.1, "axial_b_MHz": {"HSE06": -60.8, "DD-PBE0": -63.3, "r²SCAN": -59.1, "PBEsol": -54.7}, "principal_values_in_HSE06_MHz": [-228, -45.8, -45.5], "axis_of_b_in_HSE06": "0.92 0.09 0.38", "quadrupole_coupling_eQVzz/h_MHz": {"HSE06": 6.12, "DD-PBE0": 6.26, "r²SCAN": 5.72, "PBEsol": 5.78}, "η_in_HSE06": 0.26}, {"nucleus": "¹⁷O", "count": 1, "place_Å": "1.31 1.71 1.73", "from_the_nearest_atom_with_the_most_spin_Å": 3.86, "neighbours": "1 Si at 1.60 Å and 1 Sn at 1.97 Å", "spin_on_each_atom": {"HSE06": 0.095, "DD-PBE0": 0.094, "r²SCAN": 0.098, "PBEsol": 0.099}, "spin_in_its_sphere_in_HSE06": {"s": 0.009, "p": 0.071}, "isotropic_a_MHz": {"HSE06": -75.3, "DD-PBE0": -78.3, "r²SCAN": -79.2, "PBEsol": -72.1}, "core's_part_of_a_in_HSE06_MHz": 11.1, "axial_b_MHz": {"HSE06": -14.6, "DD-PBE0": -14.6, "r²SCAN": -15.1, "PBEsol": -14.5}, "principal_values_in_HSE06_MHz": [-105, -60.7, -60.7], "axis_of_b_in_HSE06": "0.53 0.61 0.59", "quadrupole_coupling_eQVzz/h_MHz": {"HSE06": -4.84, "DD-PBE0": -4.85, "r²SCAN": -4.61, "PBEsol": -4.73}, "η_in_HSE06": 0.7}, {"nucleus": "¹⁷O", "count": 1, "place_Å": "1.66 -1.82 0.43", "from_the_nearest_atom_with_the_most_spin_Å": 3.57, "neighbours": "1 Si at 1.59 Å and 1 Sn at 1.95 Å", "spin_on_each_atom": {"HSE06": 0.059, "DD-PBE0": 0.059, "r²SCAN": 0.061, "PBEsol": 0.061}, "spin_in_its_sphere_in_HSE06": {"s": 0.01, "p": 0.029}, "isotropic_a_MHz": {"HSE06": -85.2, "DD-PBE0": -85.3, "r²SCAN": -89.3, "PBEsol": -86.2}, "core's_part_of_a_in_HSE06_MHz": 3.33, "axial_b_MHz": {"HSE06": -6.13, "DD-PBE0": -6.03, "r²SCAN": -6.46, "PBEsol": -6.34}, "principal_values_in_HSE06_MHz": [-97.5, -79.3, -78.9], "axis_of_b_in_HSE06": "0.72 -0.64 0.28", "quadrupole_coupling_eQVzz/h_MHz": {"HSE06": -5.22, "DD-PBE0": -5.24, "r²SCAN": -4.93, "PBEsol": -5.09}, "η_in_HSE06": 0.39}, {"nucleus": "¹⁷O", "count": 1, "place_Å": "1.49 -0.65 -2.33", "from_the_nearest_atom_with_the_most_spin_Å": 3.35, "neighbours": "1 Si at 1.59 Å and 1 Sn at 1.95 Å", "spin_on_each_atom": {"HSE06": 0.026, "DD-PBE0": 0.024, "r²SCAN": 0.027, "PBEsol": 0.03}, "spin_in_its_sphere_in_HSE06": {"s": 0.002, "p": 0.019}, "isotropic_a_MHz": {"HSE06": -19.7, "DD-PBE0": -18.6, "r²SCAN": -21.5, "PBEsol": -22.3}, "core's_part_of_a_in_HSE06_MHz": 3.0, "axial_b_MHz": {"HSE06": -4.27, "DD-PBE0": -4.04, "r²SCAN": -4.56, "PBEsol": -4.7}, "principal_values_in_HSE06_MHz": [-28.3, -15.6, -15.3], "axis_of_b_in_HSE06": "-0.40 0.19 0.90", "quadrupole_coupling_eQVzz/h_MHz": {"HSE06": -5.02, "DD-PBE0": -5.07, "r²SCAN": -4.74, "PBEsol": -4.85}, "η_in_HSE06": 0.62}, {"nucleus": "²⁹Si", "count": 1, "place_Å": "2.08 -3.26 0.94", "from_the_nearest_atom_with_the_most_spin_Å": 4.89, "neighbours": "4 O at 1.59 to 1.62 Å", "spin_on_each_atom": {"HSE06": 0.005, "DD-PBE0": 0.005, "r²SCAN": 0.006, "PBEsol": 0.006}, "spin_in_its_sphere_in_HSE06": {"s": 0.002, "p": 0.003, "d": 0.001}, "isotropic_a_MHz": {"HSE06": -22.4, "DD-PBE0": -20.5, "r²SCAN": -24.0, "PBEsol": -25.8}, "axial_b_MHz": {"HSE06": -1.4, "DD-PBE0": -1.38, "r²SCAN": -1.45, "PBEsol": -1.42}, "principal_values_in_HSE06_MHz": [-25.2, -21.1, -21.0], "axis_of_b_in_HSE06": "-0.08 0.93 -0.35"}, {"nucleus": "¹⁷O", "count": 1, "place_Å": "-1.37 0.65 2.42", "from_the_nearest_atom_with_the_most_spin_Å": 3.04, "neighbours": "1 Si at 1.59 Å and 1 Sn at 1.95 Å", "spin_on_each_atom": {"HSE06": 0.013, "DD-PBE0": 0.011, "r²SCAN": 0.013, "PBEsol": 0.016}, "spin_in_its_sphere_in_HSE06": {"s": 0.002, "p": 0.007}, "isotropic_a_MHz": {"HSE06": -19.4, "DD-PBE0": -17.9, "r²SCAN": -20.1, "PBEsol": -22.5}, "core's_part_of_a_in_HSE06_MHz": 0.85, "axial_b_MHz": {"HSE06": -1.95, "DD-PBE0": -1.78, "r²SCAN": -2.03, "PBEsol": -2.27}, "principal_values_in_HSE06_MHz": [-23.3, -17.6, -17.4], "axis_of_b_in_HSE06": "-0.55 0.26 0.80", "quadrupole_coupling_eQVzz/h_MHz": {"HSE06": -4.96, "DD-PBE0": -5.01, "r²SCAN": -4.69, "PBEsol": -4.78}, "η_in_HSE06": 0.51}], "agreement_between_methods": {"about": "Each is against HSE06. The overlap is 1 − Σ|s − s′|/Σ(|s| + |s′|) over all atoms, and is 1 where their spins are the same. The counts and the mean are over the shells above that have a principal value of 5 MHz or more in HSE06, and the mean is of the changes' sizes, in the principal value whose axis lies nearest to that of HSE06's largest.", "DD-PBE0": {"overlap_of_the_atoms'_spins": 0.98, "shells_with_the_same_sign_of_a": "8 of 8", "same_strongest_shell": true, "mean_change_in_the_largest_principal_value_percent": 6}, "r²SCAN": {"overlap_of_the_atoms'_spins": 0.99, "shells_with_the_same_sign_of_a": "8 of 8", "same_strongest_shell": true, "mean_change_in_the_largest_principal_value_percent": 6}, "PBEsol": {"overlap_of_the_atoms'_spins": 0.96, "shells_with_the_same_sign_of_a": "8 of 8", "same_strongest_shell": true, "mean_change_in_the_largest_principal_value_percent": 10}}, "host_crystal": {"space_group": "P3_221", "primitive_cell_Å": ["4.9192 0.0000 0.0000", "-2.4596 4.2602 0.0000", "0.0000 0.0000 5.4160"], "supercell_matrix": [[-2, 1, 0], [-2, -3, 0], [2, 1, 2]], "nearest_image_Å": 13}, "run_times": ["a rough start in PBEsol or PBEsol+U, an HSE06 relaxation, and the couplings in HSE06 and then in the three other methods, in VASP (144 atoms): 5,933 s on 16 vCPUs (AMD EPYC)."]}